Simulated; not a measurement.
{"formula": "LaScMg2", "space_group": "P4/mmm", "property": "Bader charges", "method": {"name": "r²SCAN, with Bader's analysis of the density", "program": "our DFT code", "known_error": "In our tests on over 100 crystals, our DFT code's and VASP's mean charges of an element differed by 0.01 e in the median, and by about 0.3 e at most, in perchlorates, where our DFT code's match a calculation with all the electrons."}, "notes": ["A Bader charge is not an oxidation state: in a salt it's usually smaller, and in an alloy it also counts how the atoms share the space.", "Our own script averages the atoms' charges, and gives any maximum of the density on a bond between two like atoms of a non-metal or metalloid to those atoms.", "Electrons between the atoms, as in an electride, count as an atom's unless the density has a maximum there."], "caution": "The crystal's structure or ground state is in some doubt; see the notes after the results.", "values": {"mean_charges_e": {"La": 0.58, "Sc": 0.8, "Mg": -0.69}, "mean_basin_volumes_Å3": {"La": 32.2, "Sc": 19.9, "Mg": 28.4}}, "structure": {"cell": {"a": 3.656, "c": 8.156}, "sites": [["La", "1a", 0, 0, 0], ["Sc", "1b", 0, 0, 0.5], ["Mg", "2h", 0.5, 0.5, 0.2857]], "relaxed_in": "r²SCAN", "starting_structure": "a calculated one from the Alexandria database"}, "ground_state": {"method": "r²SCAN", "program": "our DFT code", "energy_above_hull_meV_per_atom": 54, "magnetic_order": "ferrimagnetic"}, "notes_on_the_results": {"notes": ["The remaining notes are on the crystal's structure and ground state.", "Another structure of this formula, one built by analogy in space group Fm-3m, lies 8 meV per atom below the crystal.", "DFT often gives a metal weak moments that the real one lacks, so this one's may not be real."]}, "run_times": {"this_property": ["Our DFT code, r²SCAN single point with Bader charges (4 atoms, 1,960 k-points, spin-polarised): 62 s on 4 vCPUs (AMD EPYC)."]}}